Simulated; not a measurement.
{"formula": "Ca2ZnN2", "space_group": "I4/mmm", "property": "spin–orbit splittings at the band edges", "method": {"name": "r²SCAN with spin–orbit coupling", "program": "dft", "known_error": "In our tests on 11 semiconductors with no atom heavier than tellurium, r²SCAN's split-off energies were typically 5% under the measured ones (in Carrier and Wei, arXiv:cond-mat/0403409), while its gaps are usually too narrow, and its spin splittings have had only one test against measurement (Sakano et al., arXiv:1205.3005)."}, "notes": ["The bands, and so the gap, were made self-consistent with spin–orbit coupling, with no atom moved.", "The crystal has an inversion, which with time reversal keeps every level twofold, so no band's spins are split.", "Coordinates of k are in the reciprocal axes of the conventional cell."], "values": {"r²SCAN_gap_without_the_coupling_eV": 1.01, "r²SCAN_gap_with_the_coupling_eV": 1.0, "valence_top_at": "zone-boundary point k = (0, 0, 1)", "conduction_bottom_at": "near k = (0.51, 0, 0.01)", "valence_spin_splitting_meV": 0, "valence_spin_splitting_coefficient_α_eV_Å": 0, "conduction_spin_splitting_meV": 0, "conduction_spin_splitting_coefficient_α_eV_Å": 0}, "measured": ["Measured: band gap 1.6 eV (crystalline Ca2ZnN2, powder).", "Measured: optical gap 1.6 eV (roughly, an indirect gap, at 300 K, by diffuse reflectance, on a polycrystal)."], "structure": {"cell": {"a": 3.572, "c": 12.503}, "sites": [["Ca", "4e", 0, 0, 0.3369], ["Zn", "2a", 0, 0, 0], ["N", "4e", 0, 0, 0.1456]], "relaxed_in": "r²SCAN", "starting_structure": "a measured one from the Crystallography Open Database"}, "ground_state": {"method": "r²SCAN", "program": "dft", "energy_above_hull_meV_per_atom": 0, "magnetic_order": "none"}, "notes_on_the_results": {"notes": ["Without the coupling, neither edge is a threefold level that lies clear of the other bands, so no split-off energy is given.", "The remaining notes are on the crystal's structure and ground state.", "At its size, the gap in r²SCAN is typically 20 to 40% too narrow, by our tests, and can be under half the real one."]}, "run_times": {"this_property": ["r²SCAN+SOC single point with band energies (5 atoms, 147 k-points, with a search for the band edges): 7 s on 16 vCPUs (AMD EPYC)."]}}